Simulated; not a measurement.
{"formula": "CaIrGa2Al2", "space_group": "Pmma", "property": "electric field gradients and quadrupole couplings", "method": {"name": "r²SCAN", "program": "dft", "known_error": "These runs use's own PAW data, which differ from the ground state's."}, "notes": ["The gradients are for atoms at rest. Vzz is the tensor's principal value of largest size. A coupling is the size of eQVzz/h, for the isotope's tabulated quadrupole moment Q (Stone, IAEA, INDC(NDS)-0833, 2021). A site's number counts its element's sites in the structure's order.", "Spin–orbit coupling is left out, which can move the gradients at and beside Ir. In our tests it moved some heavy elements' by next to nothing, and Bi's in Bi₂Se₃ by over half.", "At Ca, Ga, Al1 and Al2, a coarser mesh of k-points may change the gradient by up to a quarter, or by 0.04 × 10²¹ V/m² where it is small."], "caution": "Some of these results are doubtful; see the notes after them.", "values": {"sites": {"Ca": {"Vzz_1e21_V_per_m2": -2.52, "asymmetry": 0.77, "isotope": "43Ca", "quadrupole_coupling_size_MHz": 2.48, "highest_NQR_line_MHz": 0.499}, "Ir": {"Vzz_1e21_V_per_m2": -1.22, "asymmetry": 0.98, "isotope": "191Ir", "quadrupole_coupling_size_MHz": 24.2, "highest_NQR_line_MHz": 13.9}, "Ga": {"Vzz_1e21_V_per_m2": 4.35, "asymmetry": 0.53, "isotope": "69Ga", "quadrupole_coupling_size_MHz": 18.0, "highest_NQR_line_MHz": 9.41}, "Al1": {"Vzz_1e21_V_per_m2": -7.16, "asymmetry": 0.18, "isotope": "27Al", "quadrupole_coupling_size_MHz": 25.4, "highest_NQR_line_MHz": 7.56}, "Al2": {"Vzz_1e21_V_per_m2": -2.07, "asymmetry": 0.87, "isotope": "27Al", "quadrupole_coupling_size_MHz": 7.34, "highest_NQR_line_MHz": 1.98}}}, "structure": {"cell": {"a": 7.944, "b": 4.015, "c": 6.891}, "sites": [["Ca", "2e", 0.25, 0, 0.3907], ["Ir", "2e", 0.25, 0, 0.8142], ["Ga", "4j", 0.0533, 0.5, 0.6969], ["Al", "2a", 0, 0, 0], ["Al", "2f", 0.25, 0.5, 0.0435]], "relaxed_in": "r²SCAN", "starting_structure": "a calculated one from the Open Quantum Materials Database"}, "ground_state": {"method": "r²SCAN", "program": "dft", "energy_above_hull_meV_per_atom": 113, "magnetic_order": "none"}, "notes_on_the_results": {"notes": ["At Ir, a coarser mesh of k-points changes the gradient by 19%.", "By Löwdin's projections in the DFT code, Ir's d orbitals hold 8.19 electrons, and dxy + dx²−y² − (dxz + dyz)/2 − dz² is +0.03, with z along the axis of Vzz. These counts move charge from anions to cations, so they compare only between sites with like neighbours, and to about 0.03 electron. A positive imbalance makes Vzz more positive, but uneven p orbitals, which aren't counted, often outweigh it.", "The gradient at Ir is less sure than the known error says.", "Where the asymmetry is near 1, Vzz's sign and axis say little."]}, "run_times": {"this_property": ["r²SCAN single point with electric field gradients (12 atoms, 840 k-points): 62 s on 4 vCPUs (Intel Xeon).", "r²SCAN single point with electric field gradients on a coarser k-mesh as a check (12 atoms, 400 k-points): 67 s on 4 vCPUs (Intel Xeon).", "r²SCAN single point (12 atoms, 400 k-points): 36 s on 4 vCPUs (AMD EPYC).", "Together these used 11 vCPU-minutes."]}}